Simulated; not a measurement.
{"formula": "SrLaPd2", "space_group": "P2_1/m", "property": "relaxed structure and formation energy", "method": {"name": "r²SCAN", "program": "dft", "known_error": "On alloys and other crystals with few anions or none in our tests, it missed measured formation enthalpies by 0.05 eV per atom and volumes by 1.5% on average. Its competing phases and elements may have used one too. Put on one zero, their energies agreed within 0.13 meV per atom in nine of ten, but about one magnetic run in fifty ended in another state."}, "notes": ["A learned potential took the relaxation's first steps, and DFT finished it. No distortion of lower symmetry was looked for, except any that an order of spins or orbitals brings, so the crystal may be unstable against one.", "The hull is built from a list of measured and predicted phases of these elements, in the same method. Most of those were relaxed by a learned potential and then loosely by DFT, which in a few left the potential's cell as it was.", "In our tests the cohesive energies of 22 transition metals missed by 0.4 eV per atom on average, and a compound carries its elements' errors in proportion.", "The states at the Fermi level are averaged over about 0.1 eV.", "A label such as Pd1 counts that element's sites, in the structure's order."], "caution": "Some of these results are doubtful; see the notes after them.", "values": {"formation_energy_eV_per_atom": -0.748, "energy_above_hull_meV_per_atom": 0, "cohesive_energy_eV_per_atom": 4.23, "band_gap_eV": 0.0, "states_at_fermi_level_per_eV_per_atom": 0.61, "unenhanced_sommerfeld_coefficient_mJ_per_K2_per_mol_of_atoms": 1.43, "density_g_per_cm3": 6.86, "volume_Å3_per_atom": 26.58, "magnetic_order": "none", "dimensions_of_bonding": 3, "is_polar": false, "nearest_neighbours_Å": {"Pd–Pd": 2.92, "La–Pd": 3.01, "Sr–Pd": 3.25}, "neighbours": {"Sr": "7 Pd at 3.25 to 3.36 Å, 4 Sr (2 at 3.81 and 2 at 4.02 Å) and 4 La (2 at 4.01, 1 at 4.09 and 1 at 4.13 Å)", "La": "7 Pd at 3.01 to 3.17 Å, 4 La (2 at 3.90 and 2 at 3.98 Å) and 4 Sr (2 at 4.01, 1 at 4.09 and 1 at 4.13 Å)", "Pd1": "2 Pd at 2.92 Å, 3 La (2 at 3.01 and 1 at 3.07 Å) and 4 Sr (2 at 3.27, 1 at 3.29 and 1 at 3.32 Å)", "Pd2": "2 Pd at 2.92 Å, 4 La (2 at 3.01, 1 at 3.13 and 1 at 3.17 Å) and 3 Sr (2 at 3.25 and 1 at 3.36 Å)"}, "lowest_mixture_of_other_formulas": [{"formula": "Sr3Pd2", "space_group": "R-3", "share_of_atoms": 0.417, "formation_energy_eV_per_atom": -0.538, "structure_is_by_analogy": true}, {"formula": "La3Pd5", "space_group": "Fdd2", "share_of_atoms": 0.333, "formation_energy_eV_per_atom": -0.879, "structure_is_by_analogy": true}, {"formula": "LaPd", "space_group": "Cmcm", "share_of_atoms": 0.25, "formation_energy_eV_per_atom": -0.844, "structure_is_from": "the Materials Project"}], "energy_above_that_mixture_meV_per_atom": -20}, "structure": {"cell": {"a": 6.048, "b": 4.542, "c": 8.225, "beta": 109.73}, "sites": [["Sr", "2e", 0.2314, 0.25, 0.4346], ["La", "2e", 0.2219, 0.25, 0.9295], ["Pd", "2e", 0.6499, 0.25, 0.2624], ["Pd", "2e", 0.673, 0.25, 0.816]], "relaxed_in": "r²SCAN", "before_relaxation": {"source": "a guess, made by putting other elements into another crystal's structure, and relaxing or resizing it with learned potentials", "space_group": "P2_1/m", "cell": {"a": 5.956, "b": 4.566, "c": 8.177, "beta": 109.64}, "sites": [["Sr", "2e", 0.2304, 0.25, 0.4341], ["La", "2e", 0.224, 0.25, 0.9303], ["Pd", "2e", 0.6497, 0.25, 0.2661], ["Pd", "2e", 0.6729, 0.25, 0.8115]]}}, "notes_on_the_results": {"notes": ["The formation energy is relative to fcc Sr (ferromagnetic in r²SCAN, unlike the real metal; the moments lower it by about 8 meV per atom), double hcp La and fcc Pd (ferromagnetic in r²SCAN, unlike the real metal; the moments lower it by about 10 meV per atom).", "Learned potentials relaxed some other structures of this formula and put them higher, and DFT didn't calculate them, so one may still be lower. The nearest is in space group P4/mmm, and is estimated to lie about 45 meV per atom higher.", "The relaxed crystal is itself among the listed phases, one built by analogy with a form of LaThPd₂.", "No lower state came from starting with parallel or opposed spins."]}, "run_times": {"relaxation_and_ground_state": ["The learned potential PET-MAD, first guess at the structure, which DFT may not use (8 atoms): 12 s on 4 vCPUs (AMD EPYC).", "r²SCAN single point, 9 runs (8 atoms): from 13 s (50 k-points, spin-polarised) to 37 s (168 k-points, spin-polarised, light settings) on 4 vCPUs (AMD EPYC), summing to 3.4 min.", "r²SCAN single point, 5 runs: from 16 s (8 atoms, 420 k-points) to 21 s (16 atoms, 105 k-points, spin-polarised, light settings) on 16 vCPUs (AMD EPYC), summing to 89 s.", "r²SCAN relaxation (8 atoms, 200 k-points, 5 steps): 14 s on 16 vCPUs (AMD EPYC).", "r²SCAN single point with band energies (8 atoms, 240 k-points, bands at 311 k-points): 19 s on 16 vCPUs (AMD EPYC).", "Together these used 47 vCPU-minutes."]}}